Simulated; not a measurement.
{"formula": "Tl2AcPuO6", "space_group": "C2/m", "property": "relaxed structure and formation energy", "method": {"name": "r²SCAN+U (U = 1 eV on Pu)", "program": "dft", "known_error": "On 18 oxides and halides of Np and Pu in our tests, each left out of the fit of its elements' energies, it missed measured formation enthalpies by 0.04 eV per atom on average, but, partly against estimated enthalpies, it put some halides 0.05 to 0.27 too low."}, "notes": ["The values with spin–orbit coupling rest on a further run, with no atom moved and the spins started along c. All the others leave it out.", "The hull is built from a list of measured and predicted phases of these elements, in the same method. Most of those were relaxed by a learned potential and then loosely by DFT, which in a few left the potential's cell as it was.", "The energies of the metals with a U, and of O₂, F₂ and Cl₂, each have a shift that is fitted to measured formation enthalpies.", "The density takes Pu's mass number as 244.", "A label such as O1 counts that element's sites, in the structure's order.", "The formation energy is relative to hcp Tl, fcc Ac, Pu's fitted energy and O₂'s fitted energy.", "Our list of phases has no other structure of this formula, so none was compared.", "The moments on plutonium are the spins alone, without the orbital moment, which opposes the spin and is usually as large or larger. The real moments on plutonium, and their order, may be quite different, or they may vanish.", "Actinium and plutonium have no stable isotopes, so this crystal is radioactive.", "Its gap is called direct or indirect in the zone of the magnetic cell, which is twice as large as the crystal's primitive cell and folds its bands.", "The formation energy isn't corrected for spin–orbit coupling.", "In our tests on NpO₂ and PuO₂, the gap in r²SCAN+U was 0.9 to 1.4 eV too narrow (against the measured gaps in McCleskey et al., J. Appl. Phys. 113, 013515, 2013).", "With spin–orbit coupling a gap in r²SCAN+U is usually too narrow, so it needn't be nearer the real one than the gap without.", "r²SCAN+U can choose the wrong magnetic order, or give one to a crystal that really has none."], "caution": "Some of these results are doubtful; see the notes after them.", "values": {"formation_energy_eV_per_atom": -2.253, "energy_above_hull_meV_per_atom": 160, "band_gap_eV": 1.63, "gap_is_direct": true, "least_direct_gap_eV": 1.63, "density_g_per_cm3": 9.19, "volume_Å3_per_atom": 17.63, "magnetic_order": "antiferromagnetic", "kind_of_order_is_decided_in_this_method": true, "net_moment_μB_per_formula_unit": 0.0, "band_gap_with_spin_orbit_eV": 1.36, "dimensions_of_bonding": 3, "is_polar": false, "nearest_neighbours_Å": {"Pu–O": 1.99, "Ac–O": 2.48, "Tl–O": 2.88}, "neighbours": {"Tl": "12 O at 2.88 to 3.50 Å [distorted TlO₁₂ cuboctahedron]", "Ac": "6 O (4 at 2.48 and 2 at 2.49 Å) [AcO₆ octahedron, angles 86 to 94°]", "Pu": "6 O (2 at 1.99 and 4 at 2.02 Å) [PuO₆ octahedron]", "O1": "1 Pu at 1.99 Å, 1 Ac at 2.49 Å and 4 Tl (1 at 2.96, 2 at 3.16 and 1 at 3.44 Å)", "O2": "1 Pu at 2.02 Å, 1 Ac at 2.48 Å and 3 Tl (1 at 2.88, 1 at 2.92 and 1 at 3.32 Å)"}, "shortest_distances_of_other_pairs_Å": {"Tl–Pu": 3.78, "Tl–Ac": 3.83}, "lowest_mixture_of_other_formulas": [{"formula": "Ac3PuO7", "space_group": "Cmcm", "share_of_atoms": 0.367, "formation_energy_eV_per_atom": -3.612, "structure_is_from": "Alexandria"}, {"formula": "Tl2O3", "space_group": "Ia-3", "share_of_atoms": 0.278, "formation_energy_eV_per_atom": -0.872, "structure_is_from": "the Materials Project"}, {"formula": "PuO2", "space_group": "Fm-3m", "share_of_atoms": 0.2, "formation_energy_eV_per_atom": -3.613, "structure_is_from": "the Materials Project"}, {"formula": "Tl4O3", "space_group": "P2_1/m", "share_of_atoms": 0.156, "formation_energy_eV_per_atom": -0.791, "structure_is_from": "the Materials Project"}], "energy_above_that_mixture_meV_per_atom": 160}, "structure": {"cell": {"a": 10.766, "b": 6.254, "c": 6.374, "beta": 124.75}, "sites": [["Tl", "4i", 0.2457, 0, 0.732], ["Ac", "2a", 0, 0, 0], ["Pu", "2d", 0, 0.5, 0.5], ["O", "4i", 0.2797, 0, 0.2268], ["O", "8j", 0.0339, 0.2717, 0.313]], "relaxed_in": "r²SCAN+U (U = 1 eV on Pu)", "before_relaxation": {"source": "a calculated one from the Alexandria database", "space_group": "P2_1/c", "cell": {"a": 6.37, "b": 6.333, "c": 11.007, "beta": 125.3}, "sites": [["Tl", "4e", 0.2524, 0.0033, 0.7515], ["Ac", "2a", 0, 0, 0], ["Pu", "2d", 0.5, 0, 0.5], ["O", "4e", 0.2342, 0.002, 0.2762], ["O", "4e", 0.2783, 0.7036, 0.022], ["O", "4e", 0.3198, 0.2472, 0.5208]]}}, "notes_on_the_results": {"notes": ["DFT reaches this structure both by itself and after a learned potential has taken the relaxation's first steps. No distortion of lower symmetry was looked for, except any that an order of spins or orbitals brings, so the crystal may be unstable against one.", "The crystal's relaxation began in space group P2_1/c with 20 atoms in the primitive cell, and ended within 0.03 Å of the higher symmetry of space group C2/m.", "Through its 12 O, Tl shares faces with 6 Tl, 4 Ac and 4 Pu, and corners with 12 Tl. Through its 6 O, Ac shares faces with 8 Tl, and corners with 6 Pu. Through its 6 O, Pu shares faces with 8 Tl, and corners with 6 Ac.", "Occupations of the f shells' natural orbitals, out of 1 for each spin, with U = 1 eV on Pu: Pu, majority 0.99, 0.53, 0.51 × 2, 0.23, 0.22, 0.21 and minority 0.37, 0.34 × 2, 0.20, 0.19 × 2, 0.01. These 5f orbitals are found without spin–orbit coupling, which would mix them, so the real states are combinations of them.", "The electrons with a U may settle in several states, and this is the lowest that a search found in this cell."]}, "run_times": {"relaxation_and_ground_state": ["The learned potential PET-OMat, first guess at the structure, which DFT may not use (20 atoms): 12 s on 4 vCPUs (AMD EPYC).", "r²SCAN+U single point, 9 runs (20 atoms): from 24 s (24 k-points, light settings) to 2.2 min (36 k-points, spin-polarised) on 4 vCPUs (Intel Xeon), summing to 12 min.", "r²SCAN+U single point, 12 runs (spin-polarised): from 23 s (20 atoms, 24 k-points, light settings) to 92 s (20 atoms, 36 k-points) on 16 vCPUs (Intel Xeon), summing to 11 min.", "r²SCAN+U search for the lowest filling of the orbitals, 2 runs (20 atoms, 8 k-points, spin-polarised, light settings): 4.9 to 5.0 min each on 4 vCPUs (Intel Xeon).", "r²SCAN+U search for the lowest filling of the orbitals (40 atoms, 9 k-points, spin-polarised, light settings): 33 s on 16 vCPUs (Intel Xeon).", "r²SCAN+U relaxation, 8 runs (spin-polarised): from 71 s (20 atoms, 24 k-points, 4 steps) to 11 min (40 atoms, 18 k-points, 13 steps) on 16 vCPUs (Intel Xeon), summing to 37 min.", "r²SCAN+U single point with band energies, 3 runs (20 atoms, spin-polarised): from 23 s (24 k-points, bands at 9 k-points) to 62 s (108 k-points, bands at 43 k-points) on 16 vCPUs (Intel Xeon), summing to 2.4 min.", "r²SCAN+U+SOC single point with band energies, 2 runs (20 atoms, 24 k-points): 2.9 min (bands at 9 k-points) and 29 min (with a search for the band edges over many further k-points) on 16 vCPUs (Intel Xeon).", "Together these used 23 vCPU-hours."]}}